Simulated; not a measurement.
{"material": "amorphous SiO₂/largely crystalline HfO₂ with an oxide layer of 75% Ag and 25% Ti", "family": "dipole layers between amorphous silica and largely crystalline hafnia", "design": {"dopant": "Ag", "codopant": "Ti", "share": 25}, "added_cations_1e14_per_cm2": {"Ag": 5.44, "Ti": 1.81}, "method": "Learned potentials made this structure. NEP89 quenched the two films, and PET-MAD relaxed them, and then, with every mass set to 25 u, melted the middle of the stack at 5000 K, held it at 3200 K for 4.5 ps, cooled it to 1400 K in 9 ps and then to 100 K, and relaxed it. r²SCAN at 500 eV (PAW, Γ point, dipole correction) then relaxed it for up to 12 steps, towards 0.12 eV/Å. Atoms tagged 0 stayed where the potentials put them, and those tagged 2 moved as one body. The undoped stacks' and crystalline oxides' values were calculated beforehand in the DFT code, with the same PAW files. A threshold shift is the vacuum step of a blank, which is the same stack with a layer of HfO₂, less this stack's.", "check_against_measurements": "This method missed its check: for six elements, differences between mean shifts were 0.32 V off, where 0.25 was allowed and predicting no change gives 0.44. That supports a large change's direction, and not its size. The other quantities are unchecked. No measured shift was compared for Ag. Measured with Ti alone, in other stacks: about +0.25 V for 1 nm of its oxide (Maeng et al., Applied Physics Letters 96, 082905, 2010).", "limits": "There is no silicon channel, gate metal or fixed charge, and the layer was put at the interface by hand. The potentials have no explicit long-range electrostatics. PET-MAD's energies favour large dipoles more than r²SCAN's do, so it probably exaggerates differences between layers. The slab's free faces can set its gap. The melt's height is fixed by an assumed volume for each oxide, which the added thickness mostly repeats.", "note": "This is one small glass. Its step scatters from glass to glass by 0.6 to 1.2 V, depending on the layer, so only the mean of many is a prediction. A state's shares are as the DFT code divides it among the atoms, and another division would give other shares.", "zero_of_the_shifts": "The blank only adds HfO₂ to HfO₂, which should shift nothing, yet its vacuum step lies 0.26 ± 0.05 V from that of the stack with no layer, for an unknown cause. So the zero of these shifts is unsure by about that much, and those from the blank were mostly more negative than the measured ones.", "threshold_shift_of_all_cells_V": {"mean": -0.882, "standard_error": 0.079, "cells": 122, "mean_from_the_stack_with_no_layer": -0.603}, "r2SCAN": {"vacuum_step_hafnia_less_silica_eV": -1.24, "slab_gap_eV": 2.32, "highest_filled_state_shares": {"O": 0.35, "Si": 0.0, "Hf": 0.02, "Ti": 0.01, "Ag": 0.62}, "lowest_empty_state_shares": {"O": 0.34, "Si": 0.02, "Hf": 0.02, "Ti": 0.13, "Ag": 0.49}, "threshold_shift_V": -0.183, "largest_force_left_eV_per_angstrom": 0.096, "dopants": {"Ag": {"effective_coordination_number": 2.67, "oxygen_bond_angstrom": 2.232, "share_of_its_oxygens_on_Si": 0.14, "share_of_its_oxygens_on_Hf": 0.79}, "Ti": {"effective_coordination_number": 4.4, "oxygen_bond_angstrom": 1.863, "share_of_its_oxygens_on_Si": 0.44, "share_of_its_oxygens_on_Hf": 0.44}}, "Si_O_Si_bridges": 44, "oxygens_on_one_Si": 8, "O_O_bonds": 0}, "structure_from_the_learned_potentials": {"cell_angstrom": [10.5, 10.5, 29.0], "elements": "O O Si O O O O O O Si Si O Si Si Si O O O Si O O O Si O O O Si Si O O Si O O O Si O Si O O Si O O O O O Si O Si O Si Si O O Si Si Si O O O O O Si O O O O Si Si O O O O Hf Hf O Hf O O Hf O Hf O O Hf Hf O Hf O Hf O O O O O O Hf O O O O O Hf O Hf O O Hf Hf O O Hf O O O O O O O O O Hf O O O O Hf O O Hf Hf Hf O O Hf O Hf Hf O O O O O Hf O Ti Ag Ag O Ti O O Ag O O Ag Ag O Ag O", "tags": "100001000111110101000100000111101001000111011101100111001001000100101010111212121111222121222211111122111121212122212122121122121111222222221122111111111111111", "positions_angstrom": [[4.345, 5.543, 12.28], [2.27, 1.735, 8.543], [4.449, 5.534, 6.346], [8.019, 7.15, 5.353], [8.524, 3.012, 6.578], [10.132, 5.481, 10.528], [5.318, 6.712, 5.605], [0.569, 9.319, 8.793], [6.514, 10.289, 7.843], [2.957, 0.79, 9.651], [2.176, 0.532, 12.474], [5.894, 8.481, 9.933], [1.078, 0.877, 16.263], [2.784, 5.326, 12.227], [6.81, 8.898, 8.661], [1.235, 0.754, 17.968], [5.598, 1.404, 5.98], [8.331, 9.055, 9.287], [6.651, 0.181, 6.245], [6.735, 7.722, 7.551], [9.37, 0.597, 7.997], [3.719, 0.964, 12.786], [8.494, 4.187, 7.69], [1.124, 5.967, 8.469], [9.398, 8.479, 7.044], [2.342, 7.92, 7.322], [1.857, 1.486, 6.956], [9.613, 3.904, 10.339], [4.372, 1.266, 10.262], [2.176, 6.746, 12.882], [0.749, 3.087, 12.729], [7.057, 4.287, 8.391], [6.687, 4.72, 12.826], [2.818, 5.676, 6.252], [5.484, 4.293, 8.735], [2.689, 0.679, 16.013], [4.62, 2.615, 6.478], [8.17, 0.663, 5.808], [8.886, 5.684, 7.274], [5.362, 8.639, 11.468], [1.828, 9.445, 12.82], [5.995, 7.659, 12.623], [1.88, 10.378, 6.724], [3.75, 8.413, 11.454], [0.196, 3.027, 11.172], [1.072, 6.139, 10.064], [4.791, 5.529, 7.941], [2.235, 8.095, 11.945], [5.764, 10.165, 11.889], [1.972, 9.331, 7.957], [1.638, 6.504, 7.002], [8.119, 3.69, 10.945], [2.105, 4.008, 12.875], [6.585, 3.762, 11.517], [9.27, 1.555, 6.674], [6.573, 7.714, 5.931], [1.281, 7.652, 10.681], [0.367, 1.914, 6.396], [4.869, 4.063, 5.746], [6.039, 2.294, 12.005], [4.868, 2.918, 8.08], [9.285, 6.987, 6.392], [3.149, 9.836, 8.949], [5.535, 4.252, 10.349], [9.59, 3.572, 8.718], [6.321, 9.27, 5.459], [4.998, 1.088, 11.759], [9.541, 9.507, 8.3], [1.926, 0.648, 10.885], [3.066, 2.214, 6.158], [2.306, 5.288, 10.664], [0.346, 6.641, 6.0], [1.408, 4.77, 19.472], [8.433, 4.532, 19.474], [10.056, 5.904, 19.97], [3.124, 0.724, 22.11], [8.35, 5.712, 17.845], [8.374, 9.816, 21.631], [6.384, 7.225, 17.386], [6.623, 7.41, 23.644], [9.787, 1.925, 18.227], [0.268, 10.238, 15.479], [2.839, 8.936, 18.397], [4.881, 9.821, 19.501], [10.124, 5.971, 22.121], [3.12, 4.597, 23.595], [8.377, 3.307, 23.217], [5.294, 8.438, 16.267], [4.875, 8.558, 23.215], [5.102, 5.667, 17.755], [1.375, 7.088, 21.829], [4.873, 1.842, 21.824], [4.874, 7.09, 21.826], [3.122, 9.848, 23.578], [10.39, 8.62, 19.233], [8.457, 9.733, 19.391], [10.382, 3.43, 19.426], [2.833, 3.376, 19.15], [0.175, 2.216, 16.378], [10.091, 0.586, 19.963], [10.122, 7.41, 23.644], [3.124, 5.971, 22.121], [5.205, 3.096, 18.243], [9.915, 7.01, 18.083], [8.062, 8.181, 18.173], [4.266, 5.302, 14.763], [6.623, 5.974, 22.118], [3.525, 2.053, 17.782], [10.128, 2.157, 23.637], [4.69, 0.318, 17.715], [8.374, 8.561, 23.216], [6.606, 5.343, 20.007], [8.379, 4.566, 21.638], [1.378, 1.841, 21.819], [1.37, 9.813, 21.631], [6.661, 0.171, 19.94], [6.626, 9.853, 23.587], [3.152, 0.483, 20.012], [4.879, 9.814, 21.632], [10.129, 4.6, 23.595], [1.419, 9.918, 19.493], [3.124, 2.154, 23.644], [6.548, 2.986, 15.534], [10.107, 7.996, 13.434], [4.87, 4.564, 21.638], [4.873, 3.307, 23.219], [1.071, 5.815, 17.819], [6.624, 4.6, 23.589], [4.741, 4.648, 19.474], [5.259, 4.24, 16.218], [3.568, 9.304, 16.575], [8.086, 2.926, 18.447], [8.373, 7.09, 21.827], [10.126, 0.722, 22.111], [6.624, 2.16, 23.64], [1.374, 8.557, 23.215], [6.624, 0.724, 22.112], [3.126, 7.408, 23.647], [10.123, 9.851, 23.586], [8.375, 1.841, 21.824], [10.159, 7.549, 16.17], [3.143, 5.805, 20.025], [1.377, 3.306, 23.217], [1.374, 4.562, 21.636], [0.534, 8.516, 14.919], [6.802, 1.269, 16.886], [8.684, 5.854, 15.431], [8.629, 0.336, 17.812], [5.565, 5.949, 13.637], [5.531, 8.092, 18.997], [6.5, 6.04, 15.465], [8.385, 3.202, 14.658], [3.507, 3.249, 16.287], [1.162, 1.566, 13.196], [8.063, 7.937, 13.084], [10.121, 5.87, 13.203], [2.297, 8.258, 15.454], [2.434, 5.788, 16.043], [10.125, 3.76, 13.639]]}, "structure_after_r2SCAN": {"cell_angstrom": [10.5, 10.5, 29.0], "elements": "O O Si O O O O O O Si Si O Si Si Si O O O Si O O O Si O O O Si Si O O Si O O O Si O Si O O Si O O O O O Si O Si O Si Si O O Si Si Si O O O O O Si O O O O Si Si O O O O Hf Hf O Hf O O Hf O Hf O O Hf Hf O Hf O Hf O O O O O O Hf O O O O O Hf O Hf O O Hf Hf O O Hf O O O O O O O O O Hf O O O O Hf O O Hf Hf Hf O O Hf O Hf Hf O O O O O Hf O Ti Ag Ag O Ti O O Ag O O Ag Ag O Ag O", "tags": "100001000111110101000100000111101001000111011101100111001001000100101010111212121111222121222211111122111121212122212122121122121111222222221122111111111111111", "positions_angstrom": [[4.275, 5.456, 12.157], [2.27, 1.735, 8.543], [4.449, 5.534, 6.346], [8.019, 7.15, 5.353], [8.524, 3.012, 6.578], [10.05, 5.462, 10.508], [5.318, 6.712, 5.605], [0.569, 9.319, 8.793], [6.514, 10.289, 7.843], [2.934, 0.785, 9.656], [2.105, 0.488, 12.452], [5.869, 8.484, 9.914], [0.715, 0.799, 16.088], [2.708, 5.257, 12.219], [6.81, 8.898, 8.661], [0.834, 0.63, 17.782], [5.598, 1.404, 5.98], [8.328, 9.053, 9.284], [6.651, 0.181, 6.245], [6.735, 7.722, 7.551], [9.37, 0.597, 7.997], [3.644, 0.934, 12.786], [8.494, 4.187, 7.69], [1.124, 5.967, 8.469], [9.398, 8.479, 7.044], [2.342, 7.92, 7.322], [1.857, 1.486, 6.956], [9.566, 3.879, 10.339], [4.336, 1.267, 10.282], [2.139, 6.694, 12.851], [0.666, 3.022, 12.723], [7.057, 4.287, 8.391], [6.633, 4.712, 12.794], [2.818, 5.676, 6.252], [5.484, 4.293, 8.735], [2.327, 0.595, 15.853], [4.62, 2.615, 6.478], [8.17, 0.663, 5.808], [8.886, 5.684, 7.274], [5.286, 8.616, 11.431], [1.767, 9.404, 12.776], [5.9, 7.599, 12.556], [1.88, 10.378, 6.724], [3.681, 8.38, 11.407], [0.14, 2.99, 11.162], [1.005, 6.099, 10.061], [4.791, 5.529, 7.941], [2.175, 8.047, 11.925], [5.685, 10.129, 11.894], [1.972, 9.331, 7.957], [1.638, 6.504, 7.002], [8.077, 3.63, 10.94], [2.014, 3.949, 12.883], [6.546, 3.718, 11.515], [9.27, 1.555, 6.674], [6.573, 7.714, 5.931], [1.221, 7.608, 10.666], [0.367, 1.914, 6.396], [4.869, 4.063, 5.746], [5.992, 2.261, 12.035], [4.868, 2.918, 8.08], [9.285, 6.987, 6.392], [3.149, 9.836, 8.949], [5.521, 4.208, 10.337], [9.59, 3.572, 8.718], [6.321, 9.27, 5.459], [4.939, 1.064, 11.78], [9.541, 9.507, 8.3], [1.88, 0.634, 10.863], [3.066, 2.214, 6.158], [2.188, 5.2, 10.672], [0.346, 6.641, 6.0], [1.046, 4.683, 19.299], [8.073, 4.423, 19.317], [9.701, 5.807, 19.817], [2.768, 0.601, 21.95], [8.005, 5.591, 17.691], [8.017, 9.692, 21.471], [6.006, 7.151, 17.261], [6.266, 7.287, 23.484], [9.42, 1.826, 18.073], [-0.093, 10.187, 15.265], [2.442, 8.854, 18.216], [4.538, 9.776, 19.347], [9.767, 5.848, 21.961], [2.763, 4.474, 23.435], [8.021, 3.184, 23.058], [4.933, 8.344, 16.1], [4.519, 8.435, 23.055], [4.749, 5.57, 17.595], [1.019, 6.964, 21.669], [4.516, 1.719, 21.664], [4.518, 6.966, 21.666], [2.765, 9.725, 23.418], [10.025, 8.53, 19.09], [8.114, 9.642, 19.239], [10.019, 3.342, 19.244], [2.436, 3.287, 18.911], [-0.171, 2.151, 16.23], [9.735, 0.503, 19.798], [9.766, 7.286, 23.484], [2.768, 5.848, 21.961], [4.838, 2.992, 18.075], [9.541, 6.914, 17.957], [7.677, 8.062, 18.089], [4.022, 5.252, 14.597], [6.266, 5.851, 21.958], [3.163, 1.98, 17.571], [9.771, 2.034, 23.478], [4.327, 0.241, 17.548], [8.018, 8.438, 23.056], [6.241, 5.25, 19.841], [8.022, 4.443, 21.478], [1.022, 1.718, 21.659], [1.013, 9.69, 21.471], [6.316, 0.084, 19.785], [6.27, 9.73, 23.427], [2.787, 0.388, 19.852], [4.523, 9.691, 21.472], [9.772, 4.476, 23.435], [1.058, 9.826, 19.325], [2.767, 2.031, 23.484], [6.262, 2.969, 15.348], [10.017, 7.852, 13.253], [4.513, 4.44, 21.479], [4.517, 3.184, 23.059], [0.69, 5.723, 17.638], [6.268, 4.477, 23.429], [4.384, 4.546, 19.303], [4.929, 4.159, 16.05], [3.223, 9.222, 16.434], [7.701, 2.793, 18.349], [8.016, 6.967, 21.667], [9.769, 0.599, 21.951], [6.267, 2.037, 23.48], [1.018, 8.434, 23.056], [6.267, 0.601, 21.952], [2.77, 7.284, 23.487], [9.767, 9.728, 23.426], [8.019, 1.718, 21.664], [9.726, 7.538, 16.061], [2.784, 5.686, 19.864], [1.02, 3.183, 23.057], [1.018, 4.439, 21.476], [0.203, 8.428, 14.842], [6.507, 1.202, 16.645], [8.403, 5.696, 15.298], [8.274, 0.22, 17.646], [5.427, 5.91, 13.551], [5.095, 8.029, 18.824], [6.228, 6.01, 15.367], [8.188, 3.059, 14.566], [3.178, 3.175, 16.074], [1.069, 1.498, 13.173], [7.978, 7.774, 12.925], [10.062, 5.732, 13.239], [1.926, 8.137, 15.374], [2.045, 5.607, 15.802], [10.017, 3.648, 13.636]]}, "run_times": ["melt and quench of 2 cells with the learned potential PET-MAD, 64 runs (159 atoms): 2,038 to 5,096 s each on 4 vCPUs (AMD EPYC, Intel Xeon).", "r²SCAN relaxation, 122 runs (159 atoms): 91 to 1,051 s each on 16 vCPUs (AMD EPYC, Intel Xeon).", "HSE06 single point, 4 runs (159 atoms): 439 to 852 s each on 16 vCPUs (AMD EPYC, Intel Xeon)."]}